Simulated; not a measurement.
{"formula": "KYP2S6", "space_group": "P-1", "property": "band gap under pressure", "method": {"name": "r²SCAN, from cells of slightly less and more volume with the shape and atoms relaxed, at 0 K", "program": "dft", "known_error": "In our tests of r²SCAN on nine mostly stiff crystals without moments, the gap's dE/d ln V was on average 1.0 eV from the measured one and its dE/dP 7 meV per GPa, though a soft crystal's error per GPa can be many times that."}, "notes": ["The remaining notes are on the crystal's structure and ground state.", "The gap in r²SCAN is typically 20 to 30% too narrow, by our tests."], "caution": "Some of these results are doubtful; see the notes after them.", "structure": {"cell": {"a": 7.116, "b": 7.31, "c": 9.282, "alpha": 86.38, "beta": 88.01, "gamma": 89.61}, "sites": [["K", "2i", 0.0258, 0.097, 0.2457], ["Y", "2i", 0.4684, 0.6184, 0.2412], ["P", "2i", 0.1512, 0.5274, 0.5263], ["P", "2i", 0.4425, 0.8908, 0.9352], ["S", "2i", 0.16, 0.5043, 0.7441], ["S", "2i", 0.2139, 0.7769, 0.4343], ["S", "2i", 0.2131, 0.7916, 0.0491], ["S", "2i", 0.3217, 0.3373, 0.4376], ["S", "2i", 0.3585, 0.3124, 0.0513], ["S", "2i", 0.406, 0.0133, 0.7383]], "relaxed_in": "r²SCAN", "starting_structure": "a guess, made by putting other elements into another crystal's structure, and relaxing or resizing it with learned potentials"}, "values": {"gap_slope_with_pressure_meV_per_GPa": null, "gap_slope_with_log_volume_eV": null, "least_direct_gap_slope_with_log_volume_eV": null, "hydrostatic_bulk_modulus_GPa": null}, "ground_state": {"method": "r²SCAN", "program": "dft", "energy_above_hull_meV_per_atom": 0, "band_gap_eV": 2.88, "magnetic_order": "none"}, "notes_on_the_results": {"notes": ["Under pressure the cell's shape doesn't follow smoothly, so the numbers that follow may be far off, and don't count as results. With 2% less and more volume (steps of 0.02 in ln V), and the shape and atoms relaxed, the pressure changes by +0.69 and −0.60 GPa, which is a bulk modulus of 32.3 GPa. Each 1% of volume changes a by 0.54%, b by 0.59% and c by −0.13%, and the angles too. The r²SCAN gap changes by −9 meV when squeezed and by −16 meV when stretched. Those make no single slope. The squeezed side alone gives a dE/d ln V of 0.43 eV and the stretched side −0.78, and neither counts as a result. The least direct gap changes by −24 meV when squeezed and by +7 meV when stretched. Those make no single slope. The squeezed side alone gives a dE/d ln V of 1.20 eV and the stretched side 0.36, and neither counts as a result."]}, "run_times": {"this_property": ["r²SCAN relaxation in a fixed cell, 11 runs (20 atoms, 80 k-points): from 26 s (3 steps) to 72 s (6 steps) on 16 vCPUs (Intel Xeon), summing to 8.3 min.", "r²SCAN single point with band energies, 3 runs (20 atoms, 24 k-points): from 11 s (bands at 37 k-points) to 15 s (bands at 53 k-points) on 16 vCPUs (Intel Xeon), summing to 38 s.", "Together these used 2.4 vCPU-hours."]}}